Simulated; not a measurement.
{"formula": "TlMnPdCl6", "space_group": "P1", "property": "band gap", "method": {"name": "HSE06, without phonons or spin–orbit coupling", "program": "dft", "known_error": "In our tests on 44 magnetic insulators of 3d metals, HSE06 missed the measured gap, mostly an edge of absorption, by 0.7 eV on average, and was usually too wide."}, "notes": ["The least direct gap is taken within one spin.", "Spin–orbit coupling, which is left out, may narrow this gap.", "In our tests on 202 insulators with thallium, it took 0.15 eV off the gap in the median, and up to 1.0.", "HSE06 can hold up moments and open a false gap in a compound that is really a metal, as many with one d electron or a mixed valence are.", "HSE06 with spin–orbit coupling isn't set up here for magnets.", "Coordinates of k are in the reciprocal axes of the conventional cell.", "The remaining notes are on the crystal's structure and ground state.", "r²SCAN+U+rVV10 can choose the wrong magnetic order, or give one to a crystal that really has none."], "caution": "The crystal's structure or ground state is in some doubt; see the notes after the results.", "structure": {"cell": {"a": 5.847, "b": 6.401, "c": 7.379, "alpha": 85.34, "beta": 63.08, "gamma": 79.05}, "sites": [["Tl", "1a", 0, 0, 0], ["Mn", "1a", 0.6917, 0.5746, 0.5705], ["Pd", "1a", 0.3181, 0.3269, 0.4435], ["Cl", "1a", -0.082, 0.2243, 0.6234], ["Cl", "1a", 0.2729, 0.4854, 0.7355], ["Cl", "1a", 0.3929, 0.1618, 0.1553], ["Cl", "1a", 0.6056, 0.7462, 0.8515], ["Cl", "1a", 0.7039, 0.4596, 0.2711], ["Cl", "1a", 1.0054, 0.76, 0.3768]], "relaxed_in": "r²SCAN+U+rVV10 (U = 1.7 eV on Mn)", "starting_structure": "a calculated one from the Alexandria database"}, "values": {"band_gap_eV": 1.6, "gap_type": "indirect", "valence_top_at": "zone-boundary point k = (0.5, 0, 0.5)", "conduction_bottom_at": "zone-boundary point k = (0.5, 0, 0)", "least_direct_gap_eV": 1.67, "least_direct_gap_at": "zone-boundary point k = (0.5, 0.5, 0)", "band_gap_with_spin_orbit_eV": null, "sizes_of_the_largest_moments_within_atomic_spheres_μB": {"Mn": 3.67}}, "ground_state": {"method": "r²SCAN+U+rVV10", "program": "dft", "energy_above_hull_meV_per_atom": 125, "band_gap_eV": 0.53, "band_gap_with_spin_orbit_eV": 0.5, "magnetic_order": "ferromagnetic", "kind_of_order_is_decided_in_this_method": false}, "notes_on_the_results": {"notes": ["Both edges belong to the majority spin.", "The remaining notes are on the crystal's structure and ground state.", "The crystal's relaxation moved far from the starting structure.", "The magnetic order is undecided, since the lowest states are too close to rank with confidence.", "The gap depends on the order: in r²SCAN+U+rVV10 and on the same k-points, another state, with opposed spins and no net moment, has a gap that is 0.08 eV wider."]}, "run_times": {"this_property": ["HSE06 single point with band energies (9 atoms, 36 k-points, bands at 10 k-points, spin-polarised): 60 s on 16 vCPUs (Intel Xeon)."]}}